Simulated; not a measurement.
{"material": "amorphous SiO₂/largely crystalline HfO₂ with an oxide layer of 50% Al and 50% Dy", "family": "dipole layers between amorphous silica and largely crystalline hafnia", "design": {"dopant": "Al", "codopant": "Dy", "share": 50}, "added_cations_1e14_per_cm2": {"Al": 3.63, "Dy": 3.63}, "method": "Learned potentials made this structure. NEP89 quenched the two films, and PET-MAD relaxed them, and then, with every mass set to 25 u, melted the middle of the stack at 5000 K, held it at 3200 K for 4.5 ps, cooled it to 1400 K in 9 ps and then to 100 K, and relaxed it. r²SCAN in our DFT code at 500 eV (PAW, Γ point, dipole correction) then relaxed it for up to 12 steps, towards 0.12 eV/Å. Atoms tagged 0 stayed where the potentials put them, and those tagged 2 moved as one body. The undoped stacks' and crystalline oxides' values were calculated beforehand in our DFT code, with the same PAW files. A threshold shift is the vacuum step of a blank, which is the same stack with a layer of HfO₂, less this stack's. The learned potential is poor for open 4f shells, so it melted Y in place of Dy, and only the DFT relaxation tells the two apart. There Dy is trivalent, with its 4f electrons held in the core, so their levels are left out of the gap.", "check_against_measurements": "This method missed its check: for six elements, differences between mean shifts were 0.32 V off, where 0.25 was allowed and predicting no change gives 0.44. That supports a large change's direction, and not its size. The other quantities are unchecked. Measured with Al alone, in other stacks: +40 mV for each 10¹⁴/cm² (Suarez-Segovia et al., IEEE Electron Device Letters), and +0.12 V for 0.56 nm of its oxide (Zheng et al., IEEE Transactions on Electron Devices, 2022). Measured with Dy alone, in other stacks: about −0.25 V from a 1 nm cap, of which an unknown share reached the interface (Van Elshocht et al., Journal of Vacuum Science and Technology B 27, 209, 2009).", "limits": "There is no silicon channel, gate metal or fixed charge, and the layer was put at the interface by hand. The potentials have no explicit long-range electrostatics. PET-MAD's energies favour large dipoles more than r²SCAN's do, so it probably exaggerates differences between layers. The slab's free faces can set its gap. The melt's height is fixed by an assumed volume for each oxide, which the added thickness mostly repeats.", "note": "This is one small glass. Its step scatters from glass to glass by 0.6 to 1.2 V, depending on the layer, so only the mean of many is a prediction. A state's shares are as our DFT code divides it among the atoms, and another division would give other shares.", "caution": "Some of these results are doubtful; see the notes after them.", "zero_of_the_shifts": "The blank only adds HfO₂ to HfO₂, which should shift nothing, yet its vacuum step lies 0.26 ± 0.05 V from that of the stack with no layer, for an unknown cause. So the zero of these shifts is unsure by about that much, and those from the blank were mostly more negative than the measured ones. This layer's mean shift is negative from the blank and positive from the stack with no layer, so the calculation doesn't show which way it moves a threshold.", "threshold_shift_of_all_cells_V": {"mean": -0.203, "standard_error": 0.077, "cells": 127, "mean_from_the_stack_with_no_layer": 0.067}, "r2SCAN": {"vacuum_step_hafnia_less_silica_eV": 0.799, "slab_gap_eV": 2.685, "highest_filled_state_shares": {"O": 0.93, "Si": 0.0, "Hf": 0.07, "Dy": 0.0, "Al": 0.0}, "lowest_empty_state_shares": {"O": 0.63, "Si": 0.33, "Hf": 0.0, "Dy": 0.04, "Al": 0.01}, "threshold_shift_V": -2.417, "largest_force_left_eV_per_angstrom": 0.111, "dopants": {"Al": {"effective_coordination_number": 3.93, "oxygen_bond_angstrom": 1.774, "share_of_its_oxygens_on_Si": 0.56, "share_of_its_oxygens_on_Hf": 0.31}, "Dy": {"effective_coordination_number": 4.68, "oxygen_bond_angstrom": 2.214, "share_of_its_oxygens_on_Si": 0.59, "share_of_its_oxygens_on_Hf": 0.41}}, "Si_O_Si_bridges": 39, "oxygens_on_one_Si": 17, "O_O_bonds": 0}, "structure_from_the_learned_potentials": {"cell_angstrom": [10.5, 10.5, 29.0], "elements": "O O O O Si O Si O O O O O Si O O Si Si Si O Si Si O O O Si O Si O O Si O O O Si O O O O O Si Si O O Si O O O O O Si Si O O O O O O Si Si O Si O O O Si Si O O Si O O Si O O Hf Hf O O O O O O O O O Hf Hf O Hf O Hf Hf Hf Hf O O Hf O Hf O O O O O O O O Hf Hf O Hf Hf Hf O O O Hf O O O O O O Hf O Hf O O O O O O Hf Hf O O O Hf O O O O Hf Hf Dy Al O O Al O O O Al Dy Dy O O O O Dy Al O O O", "tags": "10110000110111101011100100001110110111110001000101110100000011100101001011211212112221121211122221221211121222221122222121121111121221211112221211111111111111111111", "positions_angstrom": [[4.187, 7.746, 10.563], [8.443, 6.073, 7.866], [6.192, 4.677, 12.29], [2.433, 10.257, 11.983], [9.724, 2.888, 8.348], [2.887, 0.908, 8.052], [4.263, 3.494, 7.02], [10.034, 6.24, 5.856], [0.68, 8.705, 10.258], [7.011, 0.949, 17.679], [4.219, 4.968, 6.353], [9.695, 6.539, 10.281], [3.462, 1.81, 9.312], [4.735, 7.523, 13.495], [1.271, 6.68, 11.944], [7.697, 0.242, 5.877], [2.043, 1.883, 14.951], [8.454, 5.959, 6.233], [5.949, 0.416, 12.03], [2.024, 5.233, 11.808], [5.213, 8.487, 14.803], [3.634, 6.554, 8.215], [2.22, 6.694, 6.05], [2.125, 10.02, 17.582], [1.938, 1.7, 6.966], [7.77, 4.581, 5.643], [6.352, 8.117, 6.137], [4.83, 7.526, 5.993], [7.684, 4.865, 10.12], [6.202, 0.976, 10.54], [5.564, 5.375, 15.034], [3.028, 2.708, 6.264], [8.902, 8.805, 8.992], [8.935, 5.524, 9.312], [8.655, 2.882, 7.16], [9.665, 2.191, 9.868], [6.914, 2.211, 14.27], [3.277, 5.1, 12.806], [2.484, 2.005, 10.606], [10.19, 2.93, 11.268], [7.491, 9.409, 8.52], [9.236, 10.458, 5.434], [0.541, 7.594, 7.951], [0.038, 7.521, 11.268], [6.641, 9.567, 5.405], [3.904, 3.24, 8.612], [10.012, 4.357, 8.982], [6.892, 10.181, 9.825], [6.643, 8.289, 7.72], [3.517, 6.617, 9.764], [7.272, 3.9, 11.383], [0.34, 1.665, 12.131], [7.672, 0.173, 7.512], [9.61, 8.122, 12.379], [0.144, 10.117, 7.719], [0.609, 8.67, 5.55], [5.844, 3.1, 6.849], [0.024, 8.908, 8.799], [0.727, 7.261, 6.351], [7.322, 1.73, 5.325], [10.498, 7.009, 16.284], [0.842, 4.095, 11.552], [2.727, 5.373, 10.291], [1.306, 0.767, 5.794], [0.179, 10.134, 6.088], [1.99, 1.285, 12.028], [0.671, 2.4, 7.766], [7.862, 4.815, 16.489], [3.73, 6.478, 6.617], [7.495, 7.1, 5.591], [4.743, 0.994, 9.841], [7.357, 3.101, 6.232], [7.996, 3.443, 18.419], [2.32, 8.86, 19.743], [7.366, 7.079, 23.247], [1.097, 3.614, 19.532], [3.22, 1.785, 16.034], [8.514, 1.83, 23.674], [5.156, 3.527, 17.892], [8.84, 3.581, 21.862], [7.492, 1.674, 20.023], [10.238, 1.846, 19.945], [3.264, 5.326, 23.672], [0.866, 3.577, 21.669], [0.827, 8.829, 23.627], [0.986, 10.417, 19.502], [8.81, 1.591, 18.32], [8.515, 8.828, 23.675], [6.408, 3.485, 19.674], [6.115, 3.582, 21.662], [3.705, 8.784, 18.09], [3.737, 1.938, 18.028], [1.164, 7.144, 19.579], [7.366, 3.58, 23.248], [3.27, 8.833, 23.671], [6.074, 8.831, 23.616], [4.706, 8.832, 22.141], [7.849, 7.011, 17.968], [9.958, 8.83, 22.152], [3.269, 1.83, 23.671], [4.326, 8.456, 16.11], [3.585, 3.58, 21.854], [7.418, 9.064, 19.565], [2.684, 7.0, 18.067], [10.344, 8.802, 20.038], [3.59, 7.08, 21.862], [2.55, 3.916, 17.612], [4.705, 1.832, 22.141], [7.369, 0.078, 23.248], [0.825, 1.831, 23.629], [9.957, 1.831, 22.154], [2.119, 3.578, 23.252], [6.237, 0.14, 19.466], [0.897, 0.674, 15.094], [8.838, 7.083, 21.856], [6.069, 5.33, 23.619], [2.119, 7.08, 23.252], [6.116, 7.078, 21.66], [0.868, 7.082, 21.668], [4.921, 5.176, 20.043], [3.589, 0.082, 21.855], [2.256, 5.272, 19.816], [4.612, 0.148, 18.108], [2.124, 0.079, 23.253], [1.06, 3.177, 15.131], [6.556, 7.282, 19.544], [8.891, 2.128, 16.303], [2.177, 1.822, 19.258], [4.896, 1.95, 19.956], [0.821, 5.334, 23.62], [6.794, 8.098, 15.031], [8.512, 5.332, 23.671], [4.703, 5.329, 22.143], [3.816, 5.356, 18.42], [6.073, 1.832, 23.615], [4.926, 8.676, 19.822], [10.209, 5.311, 20.028], [8.875, 5.304, 18.408], [10.443, 6.867, 17.912], [8.842, 0.08, 21.862], [0.868, 0.079, 21.672], [6.117, 0.079, 21.662], [6.834, 6.44, 16.279], [9.953, 5.333, 22.147], [9.332, 1.938, 14.329], [4.946, 5.551, 13.4], [7.447, 5.378, 19.855], [0.29, 8.569, 15.773], [6.59, 0.61, 13.702], [10.219, 0.145, 17.829], [2.604, 1.91, 13.401], [1.023, 5.871, 15.803], [0.774, 10.105, 16.504], [4.289, 9.307, 12.118], [8.934, 8.563, 14.284], [0.013, 3.953, 17.827], [8.794, 3.414, 12.066], [6.789, 2.476, 10.667], [5.364, 6.687, 17.848], [6.79, 2.961, 16.296], [1.162, 4.28, 16.495], [9.03, 6.84, 15.589], [5.248, 9.987, 14.142], [8.26, 0.054, 13.887]]}, "structure_after_r2SCAN": {"cell_angstrom": [10.5, 10.5, 29.0], "elements": "O O O O Si O Si O O O O O Si O O Si Si Si O Si Si O O O Si O Si O O Si O O O Si O O O O O Si Si O O Si O O O O O Si Si O O O O O O Si Si O Si O O O Si Si O O Si O O Si O O Hf Hf O O O O O O O O O Hf Hf O Hf O Hf Hf Hf Hf O O Hf O Hf O O O O O O O O Hf Hf O Hf Hf Hf O O O Hf O O O O O O Hf O Hf O O O O O O Hf Hf O O O Hf O O O O Hf Hf Dy Al O O Al O O O Al Dy Dy O O O O Dy Al O O O", "tags": "10110000110111101011100100001110110111110001000101110100000011100101001011211212112221121211122221221211121222221122222121121111121221211112221211111111111111111111", "positions_angstrom": [[4.132, 7.506, 10.607], [8.443, 6.073, 7.866], [6.085, 4.528, 12.18], [2.319, 10.075, 11.669], [9.724, 2.888, 8.348], [2.887, 0.908, 8.052], [4.263, 3.494, 7.02], [10.034, 6.24, 5.856], [0.604, 8.624, 10.266], [6.746, 0.206, 17.505], [4.219, 4.968, 6.353], [9.543, 6.505, 10.295], [3.46, 1.799, 9.307], [4.582, 7.18, 13.376], [1.2, 6.547, 11.858], [7.697, 0.242, 5.877], [1.803, 1.239, 14.852], [8.454, 5.959, 6.233], [5.688, 0.174, 11.975], [1.879, 5.069, 11.693], [5.034, 8.053, 14.742], [3.634, 6.554, 8.215], [2.22, 6.694, 6.05], [1.871, 9.359, 17.464], [1.938, 1.7, 6.966], [7.77, 4.581, 5.643], [6.352, 8.117, 6.137], [4.83, 7.526, 5.993], [7.637, 4.683, 10.046], [6.095, 0.822, 10.556], [5.284, 4.974, 14.886], [3.028, 2.708, 6.264], [8.904, 8.8, 8.947], [8.87, 5.458, 9.314], [8.655, 2.882, 7.16], [9.571, 2.138, 9.802], [6.777, 1.82, 14.118], [3.144, 4.833, 12.628], [2.484, 1.967, 10.597], [10.075, 2.786, 11.251], [7.491, 9.409, 8.52], [9.236, 10.458, 5.434], [0.541, 7.594, 7.951], [-0.041, 7.438, 11.264], [6.641, 9.567, 5.405], [3.904, 3.24, 8.612], [10.012, 4.357, 8.982], [6.88, 10.093, 9.842], [6.643, 8.289, 7.72], [3.413, 6.462, 9.747], [7.195, 3.741, 11.339], [0.254, 1.476, 11.988], [7.672, 0.173, 7.512], [9.576, 7.999, 12.424], [0.144, 10.117, 7.719], [0.609, 8.67, 5.55], [5.844, 3.1, 6.849], [0.024, 8.908, 8.799], [0.727, 7.261, 6.351], [7.322, 1.73, 5.325], [10.212, 6.32, 16.108], [0.69, 3.959, 11.501], [2.524, 5.24, 10.143], [1.306, 0.767, 5.794], [0.179, 10.134, 6.088], [1.893, 1.085, 11.892], [0.671, 2.4, 7.766], [7.576, 4.18, 16.327], [3.73, 6.478, 6.617], [7.495, 7.1, 5.591], [4.737, 0.936, 9.713], [7.357, 3.101, 6.232], [7.682, 2.72, 18.24], [2.009, 8.141, 19.596], [7.016, 6.34, 23.081], [0.783, 2.902, 19.404], [2.973, 1.088, 15.917], [8.164, 1.091, 23.509], [4.864, 2.817, 17.741], [8.49, 2.842, 21.696], [7.18, 0.959, 19.861], [9.918, 1.11, 19.783], [2.914, 4.587, 23.507], [0.516, 2.838, 21.503], [0.477, 8.09, 23.462], [0.673, 9.688, 19.359], [8.518, 0.866, 18.179], [8.166, 8.089, 23.509], [6.096, 2.777, 19.526], [5.765, 2.843, 21.496], [3.421, 8.078, 17.972], [3.45, 1.213, 17.935], [0.853, 6.43, 19.419], [7.017, 2.841, 23.083], [2.92, 8.094, 23.506], [5.724, 8.092, 23.45], [4.356, 8.093, 21.976], [7.583, 6.322, 17.859], [9.608, 8.091, 21.987], [2.919, 1.091, 23.505], [4.056, 7.928, 15.967], [3.236, 2.841, 21.688], [7.102, 8.336, 19.437], [2.38, 6.304, 17.894], [10.029, 8.072, 19.837], [3.24, 6.341, 21.696], [2.275, 3.225, 17.421], [4.356, 1.093, 21.976], [7.019, -0.66, 23.082], [0.475, 1.092, 23.464], [9.607, 1.092, 21.988], [1.769, 2.839, 23.086], [5.948, -0.586, 19.321], [0.709, -0.019, 14.903], [8.489, 6.344, 21.691], [5.719, 4.592, 23.453], [1.769, 6.341, 23.087], [5.766, 6.339, 21.494], [0.518, 6.344, 21.502], [4.603, 4.471, 19.866], [3.239, -0.656, 21.689], [1.946, 4.554, 19.634], [4.334, -0.567, 17.981], [1.774, -0.66, 23.088], [0.748, 2.477, 15.043], [6.236, 6.553, 19.408], [8.635, 1.457, 16.182], [1.864, 1.131, 19.118], [4.577, 1.237, 19.795], [0.472, 4.595, 23.454], [6.592, 7.647, 15.013], [8.162, 4.594, 23.506], [4.353, 4.59, 21.978], [3.515, 4.663, 18.241], [5.723, 1.094, 23.45], [4.608, 7.941, 19.681], [9.89, 4.585, 19.868], [8.568, 4.585, 18.268], [10.15, 6.115, 17.726], [8.492, -0.659, 21.696], [0.518, -0.66, 21.507], [5.767, -0.66, 21.496], [6.617, 5.862, 16.133], [9.603, 4.594, 21.982], [9.119, 1.482, 14.231], [4.77, 5.282, 13.269], [7.131, 4.642, 19.699], [0.066, 7.894, 15.671], [6.408, 0.214, 13.618], [9.952, -0.543, 17.632], [2.46, 1.484, 13.354], [0.696, 5.161, 15.592], [0.567, 9.446, 16.354], [4.087, 9.049, 12.13], [8.716, 8.156, 14.312], [-0.28, 3.248, 17.681], [8.689, 3.259, 12.033], [6.722, 2.293, 10.704], [5.069, 6.028, 17.682], [6.544, 2.302, 16.225], [0.872, 3.614, 16.38], [8.744, 6.239, 15.391], [5.102, 9.58, 14.108], [8.044, -0.385, 13.735]]}, "notes_on_the_results": {"known_limit": "Where our DFT code holds a lanthanide's 4f shell in the core, it uses pslibrary's PAW files with an added f projector. That projector was set by agreement with VASP, so a repeat in VASP isn't wholly independent. "}, "run_times": ["melt and quench of 2 cells with the learned potential PET-MAD, 64 runs (164 atoms): 2,225 to 6,183 s each on 4 vCPUs (AMD EPYC, Intel Xeon).", "r²SCAN relaxation in our DFT code, 128 runs (164 atoms): 113 to 864 s each on 16 vCPUs (AMD EPYC, Intel Xeon).", "HSE06 single point in our DFT code, 4 runs (164 atoms): 510 to 821 s each on 16 vCPUs (AMD EPYC, Intel Xeon)."]}